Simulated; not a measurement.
{"property": "binding energies and charge levels of a defect pair", "host": "diamond", "formula": "C", "space_group": "Fd-3m", "defect": "As on a site of C next to a vacancy of C", "symbol": "As_C–v_C", "method": "The defects' values and the gaps are calculated by DFT, and not measured. The main ones are the hybrid HSE06's, with r²SCAN's beside them where those were obtained. The program is the DFT code, a plane-wave PAW code, at 420 eV, with one mean-value k-point in each supercell. In every functional the cell is held at r²SCAN's lattice, and the host's sites and the distances between them are r²SCAN's. At each charge r²SCAN relaxed many starts in the small cell (sites, bonds made or broken, spins and random moves), and the best of those in the main cell. HSE06 then relaxed the best few at the charges that might be stable, with further starts where a carrier might settle on one atom. In the main cell the lowest states' energies add r²SCAN's change from that k-point to a 2×2×2 mesh. Charged cells have Kumagai and Oba's correction (Phys. Rev. B 89, 195205), by our own code, with the static permittivity. Band edges are the perfect crystal's in the same functional, a hybrid's from a coarse mesh plus r²SCAN's change to a fine one, and they aren't shifted to the measured gap. As a check of the size, r²SCAN's lowest structures were relaxed again in the large cell. There is no spin–orbit coupling, dispersion term or vibrational energy. Each run's spin is collinear and fixed. Open shells with no net spin were tried only on dangling bonds in a covalent crystal, or where some moments had turned over by themselves. Holes on separate anions were mostly tried only with parallel spins, so their net spin is undecided.", "known_error": "Against 60 measured levels of pairs, most of them in Si and none a deep one in an oxide, this method's HSE06 missed by 0.09 eV on average and by at most 0.42, so close levels or spins may be in the wrong order, and 14 of the 60 came out metastable or at or beyond a band's edge. Against 18 measured binding energies HSE06 missed by 0.21 eV on average and by at most 0.74, nearly always binding too strongly. Other functionals' values weren't checked against measurements. Levels in wide-gap oxides and nitrides are probably less sure, since they move with the share of exact exchange. The large cell moved about 95% of r²SCAN's levels and bindings by 0.09 eV or less, though it tends to move a layered host's further. Searching 61 defects again, with three times the random moves, found a lower state in HSE06 for 5 of them, by 0.2 to 0.5 eV, and at 7 of 183 stable charges.", "definitions": "The two parts are nearest neighbours of their kinds of site, and an interstitial lies beside its partner or on an atom beside it. A binding energy is the separate parts' energy less the pair's, so it's positive where they attract. At a fixed charge the parts share it in the cheapest way that their counted states allow, which may leave a hole (h⁺) or an electron (e⁻) to the crystal. At a given Fermi level each has its own stable charge, and electrons come and go at that level. A neutral defect is the lowest of its neutral state and its charged ones with their carriers given to the crystal, at the band's edge or self-trapped. Each charge has the lowest sites, shape and spin that were found for it, so a level may join states on unlike sites. Levels are thermodynamic. Stable charges, structures and unlabelled values are HSE06's. A level at or just beyond an edge is of a localised state, and may lie inside the real gap, above all where HSE06's is too narrow. Another functional's values are for the same charges, from its own valence band, and may lie outside its own gap. They're left out where no such state was obtained in it, or its lowest isn't counted. A state isn't counted if a carrier has over 30% of its weight spread on the far half of the atoms, so shallow, hydrogen-like levels are missing, and such a donor or acceptor shows as charged across the gap. Nor is one in which the host breaks down at an extreme charge, by joining its anions with more holes than the parts bring or by further atoms leaving their sites, though most that have a milder charge's shape do count, as do most pairs with v_O at +2. Such states weren't searched in full. A state's energy is its cell's less the perfect cell's, with its electrons exchanged at the valence band's top and no reservoir for its atoms. Its nearest atoms are in Å from its middle. An atom's moment is the spin in its share of the cell, which can be a neighbour's dangling bond's. A small v is a vacancy.", "notes_with_values_in_HSE06_unless_they_name_another_method": ["Some of these results are doubtful; see the notes after them."], "band_gap_eV": {"HSE06": 5.3, "r2SCAN": 4.36}, "binding_energies": {"at_fixed_charge": [{"reaction": "As_C(+1) + v_C(0) → As_C–v_C(+1)", "binding_eV": {"HSE06": 5.48, "r2SCAN": 5.52, "r2SCAN_in_the_large_cell": 5.54}}, {"reaction": "As_C(+1) + v_C(-1) → As_C–v_C(0)", "binding_eV": {"HSE06": 7.15, "r2SCAN": 7.08, "r2SCAN_in_the_large_cell": 7.09}}, {"reaction": "As_C(+1) + v_C(-2) → As_C–v_C(-1)", "binding_eV": {"HSE06": 10.6, "r2SCAN": 10.3, "r2SCAN_in_the_large_cell": 10.27}}], "by_fermi_level_in_HSE06": [{"fermi_level": "the valence band's top", "reaction": "As_C(+1) + v_C(+2) + 2 e⁻ → As_C–v_C(+1)", "binding_eV": {"HSE06": 4.44}}, {"fermi_level": "mid-gap", "reaction": "As_C(+1) + v_C(-1) + e⁻ → As_C–v_C(-1)", "binding_eV": {"HSE06": 8.46}}, {"fermi_level": "the conduction band's bottom", "reaction": "As_C(0) + v_C(-2) → As_C–v_C(-1) + e⁻", "binding_eV": {"HSE06": 10.39}}], "between_neutral_defects_in_HSE06": {"binding_eV": {"HSE06": 10.0}, "with_their_carriers_in_the_crystal": []}}, "stable_charges_in_HSE06": [1, 0, -1], "charge_transition_levels": [{"transition": "(+1/0)", "above_valence_band_eV": {"HSE06": 0.57, "r2SCAN": 0.23, "r2SCAN_in_the_large_cell": 0.25}, "below_conduction_band_in_HSE06_eV": 4.73}, {"transition": "(0/-1)", "above_valence_band_eV": {"HSE06": 1.34, "r2SCAN": 1.0, "r2SCAN_in_the_large_cell": 1.01}, "below_conduction_band_in_HSE06_eV": 3.96}], "parts_alone": {"As_C": {"stable_charges_in_HSE06": [1, 0], "charge_transition_levels": [{"transition": "(+1/0)", "above_valence_band_eV": {"HSE06": 5.09, "r2SCAN": 4.33, "r2SCAN_in_the_large_cell": 4.23}, "below_conduction_band_in_HSE06_eV": 0.21}]}, "v_C": {"stable_charges_in_HSE06": [2, 1, 0, -1, -2], "charge_transition_levels": [{"transition": "(+2/+1)", "above_valence_band_eV": {"HSE06": 0.28, "r2SCAN": -0.13, "r2SCAN_in_the_large_cell": -0.12}, "below_conduction_band_in_HSE06_eV": 5.02}, {"transition": "(+1/0)", "above_valence_band_eV": {"HSE06": 0.75, "r2SCAN": 0.38, "r2SCAN_in_the_large_cell": 0.4}, "below_conduction_band_in_HSE06_eV": 4.55}, {"transition": "(0/-1)", "above_valence_band_eV": {"HSE06": 2.24, "r2SCAN": 1.79, "r2SCAN_in_the_large_cell": 1.8}, "below_conduction_band_in_HSE06_eV": 3.06}, {"transition": "(-1/-2)", "above_valence_band_eV": {"HSE06": 4.79, "r2SCAN": 4.21, "r2SCAN_in_the_large_cell": 4.19}, "below_conduction_band_in_HSE06_eV": 0.52}]}}, "states": [{"method": "HSE06, with r²SCAN's change to the finer mesh in its energy", "charge": 3, "stable_for_fermi_levels_eV": null, "net_spin_μB": 0, "structure": "One As lies about midway between a 4-fold site of C and a 4-fold site of C, both empty, with 6 C at 2.05 Å.", "energy_eV": {"HSE06": -4346.63}, "of_which_Kumagai_Oba_correction_eV": 2.524}, {"method": "HSE06, with r²SCAN's change to the finer mesh in its energy", "charge": 2, "stable_for_fermi_levels_eV": null, "net_spin_μB": 1, "structure": "One As lies about midway between a 4-fold site of C and a 4-fold site of C, both empty, with 6 C at 2.02 to 2.04 Å. Its largest moments, in μB, are 0.23 on C and 0.22 on C.", "energy_eV": {"HSE06": -4347.736}, "of_which_Kumagai_Oba_correction_eV": 1.179}, {"method": "HSE06, with r²SCAN's change to the finer mesh in its energy", "charge": 1, "stable_for_fermi_levels_eV": [0.0, 0.57], "net_spin_μB": 2, "structure": "One As lies about midway between a 4-fold site of C and a 4-fold site of C, both empty, with 6 C at 2.02 to 2.03 Å. Its largest moments, in μB, are 0.23 on C, 0.23 on C, 0.21 on C, 0.21 on C, 0.21 on C and 0.21 on C.", "energy_eV": {"HSE06": -4348.273}, "of_which_Kumagai_Oba_correction_eV": 0.352, "nearest_atoms": ["As 0.00 0.00 0.00", "C 1.37 0.58 1.37", "C 0.58 1.37 -1.37", "C -0.58 -1.37 1.37", "C 1.37 -1.37 -0.58", "C -1.37 -0.58 -1.37", "C -1.37 1.37 0.58"], "next_state_found": {"method": "HSE06, with r²SCAN's change to the finer mesh in its energy", "higher_by_eV": {"HSE06": 0.31}, "net_spin_μB": 0, "structure": "One As lies about midway between a 4-fold site of C and a 4-fold site of C, both empty, with 6 C at 1.99 to 2.04 Å."}}, {"method": "HSE06, with r²SCAN's change to the finer mesh in its energy", "charge": 0, "stable_for_fermi_levels_eV": [0.57, 1.34], "net_spin_μB": 1, "structure": "One As lies about midway between a 4-fold site of C and a 4-fold site of C, both empty, with 6 C at 1.99 to 2.02 Å. Its largest moments, in μB, are 0.18 on C, 0.18 on C, 0.17 on C and 0.17 on C.", "energy_eV": {"HSE06": -4347.702}, "of_which_Kumagai_Oba_correction_eV": 0, "nearest_atoms": ["As 0.00 0.00 0.00", "C -0.58 1.35 1.35", "C 0.57 -1.35 -1.35", "C 1.37 -0.58 1.36", "C -1.37 0.58 -1.36", "C 1.37 1.36 -0.58", "C -1.38 -1.36 0.58"]}, {"method": "HSE06, with r²SCAN's change to the finer mesh in its energy", "charge": -1, "stable_for_fermi_levels_eV": [1.34, 5.3], "net_spin_μB": 0, "structure": "One As lies about midway between a 4-fold site of C and a 4-fold site of C, both empty, with 6 C at 1.99 to 2.00 Å.", "energy_eV": {"HSE06": -4346.36}, "of_which_Kumagai_Oba_correction_eV": 0.226, "nearest_atoms": ["As 0.00 0.00 0.00", "C -1.35 0.58 -1.35", "C -1.35 -1.35 0.58", "C 1.35 1.35 -0.58", "C 1.35 -0.58 1.35", "C 0.58 -1.35 -1.35", "C -0.58 1.35 1.35"]}, {"method": "HSE06, with r²SCAN's change to the finer mesh in its energy", "charge": -2, "stable_for_fermi_levels_eV": null, "net_spin_μB": 1, "structure": "One As lies about midway between a 4-fold site of C and a 4-fold site of C, both empty, with 6 C at 2.02 Å. Its largest moments, in μB, are 0.18 on As.", "energy_eV": {"HSE06": -4340.345}, "of_which_Kumagai_Oba_correction_eV": 1.02}], "search": {"charges_tried": [-3, -2, -1, 0, 1, 2, 3], "r2SCAN_relaxations_in_the_small_cell": 219, "r2SCAN_relaxations_in_the_main_cell": 11, "HSE06_relaxations": 7}, "host_crystal": {"lattice": "relaxed in r²SCAN", "primitive_cell_Å": ["0.0000 1.7800 -1.7800", "-1.7800 -1.7800 0.0000", "0.0000 1.7800 1.7800"], "atoms_Å": ["C -1.3350 0.4450 -1.3350", "C -0.4450 1.3350 1.3350"], "static_permittivity_in_r2SCAN_xx_yy_zz": [5.8, 5.8, 5.8], "supercells": {"small": {"atoms": 96, "nearest_image_Å": 8.7}, "main": {"atoms": 216, "nearest_image_Å": 10.7, "matrix": [[-3, 0, 3], [-3, 0, -3], [-3, -6, -3]], "k_point": [0.23, -0.23, -0.25]}, "large": {"atoms": 512, "nearest_image_Å": 14.2}}}, "notes_on_the_results": {"notes_with_values_in_HSE06_unless_they_name_another_method": ["v_C(0) has another spin within 0.1 eV, so its spin is undecided."]}, "run_times": ["search of many r²SCAN relaxations, four at a time, in the small cell, 12 runs (95 to 96 atoms): 239 to 682 s each on 16 vCPUs (AMD EPYC).", "r²SCAN relaxation, in the main cell, 15 runs: 29 to 111 s each on 8 vCPUs (AMD EPYC, Intel Xeon).", "HSE06 band edges, in the primitive cell (2 atoms): 8 s on 32 vCPUs (AMD EPYC).", "r²SCAN band edges, in the primitive cell, 2 runs (2 atoms): 6 to 27 s each on 32 vCPUs (AMD EPYC).", "HSE06 relaxation, in the main cell, 8 runs: 4 to 9 s each on one H100.", "r²SCAN single point, in the main cell on 2×2×2 k-points, 19 runs: 33 to 159 s each on 16 vCPUs (AMD EPYC).", "r²SCAN single point, in the main cell, 7 runs: 27 to 64 s each on 8 vCPUs (AMD EPYC).", "r²SCAN relaxation, in the large cell: 44 s on 32 vCPUs (AMD EPYC).", "r²SCAN relaxation, in the large cell, 3 runs: 6 to 9 s each on one H100."]}